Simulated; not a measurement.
{"formula": "Cr2Mn2Fe2GeSi", "space_group": "P-4m2", "property": "Bader charges", "method": {"name": "r²SCAN, with Bader's analysis of the density", "program": "our DFT code", "known_error": "In our tests on over 100 crystals, our DFT code's and VASP's mean charges of an element differed by 0.01 e in the median, and by about 0.3 e at most, in perchlorates, where our DFT code's match a calculation with all the electrons."}, "notes": ["A Bader charge is not an oxidation state: in a salt it's usually smaller, and in an alloy it also counts how the atoms share the space.", "Our own script averages the atoms' charges, and gives any maximum of the density on a bond between two like atoms of a non-metal or metalloid to those atoms.", "Electrons between the atoms, as in an electride, count as an atom's unless the density has a maximum there.", "The remaining notes are on the crystal's structure and ground state.", "r²SCAN puts the magnetic metals Cr, Fe and Co too low in energy beside many of their compounds, so one that has been made can seem unstable, most of all where that element is among its competing phases.", "r²SCAN can give a metal moments that are too large, or that the real one lacks, and can choose the wrong order."], "caution": "The crystal's structure or ground state is in some doubt; see the notes after the results.", "values": {"mean_charges_e": {"Cr": 0.53, "Mn": 0.32, "Fe": -0.03, "Ge": -0.86, "Si": -0.77}, "mean_basin_volumes_Å3": {"Cr": 11.3, "Mn": 11.7, "Fe": 12.5, "Ge": 17.2, "Si": 15.8}}, "structure": {"cell": {"a": 3.733, "c": 7.456}, "sites": [["Cr", "1a", 0, 0, 0], ["Cr", "1c", 0.5, 0.5, 0.5], ["Mn", "2g", 0, 0.5, 0.2562], ["Fe", "2g", 0, 0.5, 0.7408], ["Ge", "1b", 0.5, 0.5, 0], ["Si", "1d", 0, 0, 0.5]], "relaxed_in": "r²SCAN", "starting_structure": "a calculated one from the Open Quantum Materials Database"}, "ground_state": {"method": "r²SCAN", "program": "our DFT code", "energy_above_hull_meV_per_atom": 112, "magnetic_order": "ferrimagnetic"}, "notes_on_the_results": {"notes": ["The remaining notes are on the crystal's structure and ground state.", "The crystal's relaxation moved far from the starting structure."]}, "run_times": {"this_property": ["Our DFT code, r²SCAN single point with Bader charges (8 atoms, 968 k-points, spin-polarised): 2.5 min on 4 vCPUs (AMD EPYC)."]}}